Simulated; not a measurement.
{"material": "amorphous Ge₄₇S₃₀Te₂₃", "nominal_atomic_percent": {"Ge": 47.0, "S": 30.0, "Te": 23.0}, "how_its_cells_were_made": "A learned potential (a NEP) cooled 6 melts of about 100 atoms (starting temperature 1200 K) at 0.7 K/ps, under 0.3 GPa, and another, PET-MAD, annealed them. VASP, in r²SCAN+rVV10 without spin, then relaxed each glass's atoms and volume at 0 K. The melts were cooled under a load, which was chosen to bring six trial glasses near their measured densities. So fast a quench leaves more disorder than a real glass has, and the composition may really crystallise or unmix.", "cell": "Number 6 of 6. One cell's values scatter about the glass's.", "atoms_in_the_cell": {"Ge": 47, "S": 30, "Te": 23}, "structure": {"method": "A learned potential's quench, last relaxed in r²SCAN+rVV10 by our DFT code.", "cubic_cell_side_angstrom": 13.989, "positions_angstrom": {"Ge": [[9.28, 0.61, 4.66], [8.64, 3.77, 5.44], [12.17, 0.89, 9.98], [7.26, 2.36, 13.16], [11.63, 2.62, 11.7], [12.43, 12.9, 4.3], [13.02, 13.41, 13.61], [12.53, 2.53, 5.9], [4.69, 6.32, 9.05], [4.34, 13.52, 5.95], [1.29, 7.78, 11.95], [13.22, 9.58, 9.86], [6.47, 9.97, 11.37], [1.88, 4.24, 6.49], [8.71, 5.69, 13.45], [13.55, 6.31, 1.89], [7.41, 9.42, 6.25], [6.8, 0.02, 5.08], [4.57, 9.41, 0.81], [13.68, 13.37, 11.21], [3.18, 12.18, 12.8], [3.33, 11.43, 10.27], [2.59, 8.0, 0.12], [11.08, 6.23, 6.04], [2.83, 8.06, 8.67], [0.68, 12.75, 1.56], [5.18, 5.86, 1.55], [9.53, 12.47, 12.03], [6.19, 12.09, 8.54], [10.27, 11.38, 1.91], [4.03, 0.35, 13.86], [13.65, 7.51, 6.99], [5.91, 13.9, 1.53], [0.69, 3.7, 10.21], [2.99, 5.59, 2.96], [7.78, 6.32, 9.53], [0.7, 3.39, 0.16], [12.15, 7.98, 13.04], [4.13, 10.94, 6.17], [4.62, 10.73, 2.92], [9.79, 7.11, 4.13], [3.96, 3.01, 3.16], [5.0, 4.19, 6.11], [10.97, 0.59, 6.51], [9.69, 9.25, 10.85], [11.1, 6.7, 2.04], [2.09, 10.04, 7.3]], "S": [[10.09, 4.48, 7.03], [12.64, 4.46, 11.06], [6.49, 12.05, 2.7], [5.29, 9.49, 4.74], [10.82, 7.36, 11.36], [10.92, 8.61, 0.8], [9.65, 2.68, 3.78], [1.79, 11.16, 0.23], [10.53, 4.99, 0.76], [4.77, 13.78, 8.23], [13.6, 9.57, 12.29], [5.23, 10.11, 8.15], [8.14, 8.75, 9.4], [13.24, 5.93, 5.43], [11.18, 12.01, 13.69], [11.52, 7.71, 7.67], [8.64, 10.23, 12.63], [6.37, 6.48, 7.6], [3.26, 2.53, 5.34], [5.86, 6.3, 10.93], [0.41, 9.32, 5.96], [6.75, 12.22, 10.67], [0.17, 4.26, 2.41], [5.86, 1.5, 3.17], [11.72, 12.43, 6.34], [2.99, 9.08, 10.79], [0.94, 6.7, 8.64], [13.54, 6.32, 13.58], [10.62, 13.59, 3.04], [5.21, 11.09, 13.4]], "Te": [[9.84, 0.79, 8.83], [9.57, 9.61, 4.51], [7.51, 5.87, 4.3], [13.88, 1.9, 8.25], [5.01, 1.89, 11.97], [0.84, 11.76, 9.19], [6.72, 7.98, 1.04], [8.14, 11.99, 6.85], [7.2, 4.07, 1.18], [12.89, 10.88, 2.74], [0.1, 0.85, 4.39], [3.77, 3.87, 8.54], [11.03, 11.17, 9.79], [2.3, 1.49, 1.53], [1.41, 1.39, 11.59], [8.25, 0.23, 0.35], [3.45, 5.55, 13.58], [1.47, 8.04, 2.53], [2.52, 11.9, 3.74], [12.19, 1.91, 0.23], [7.12, 2.16, 6.83], [9.0, 3.51, 11.55], [3.26, 6.41, 5.52]]}}, "density": {"method": "The volume that VASP's r²SCAN+rVV10 gave after the learned potential's quench.", "known_error": "It was about 4% under the measured density in 32 chalcogenide glasses and films.", "g_per_cm3": 4.43}, "thermal_conductivity": {"method": "Calculated by the harmonic theory of Allen and Feldman, in r²SCAN+rVV10 without spin, by our plane-wave PAW DFT code. That relaxed the cell's atoms again at its volume, to 0.003 eV/Å, and found its force constants by perturbation theory, at 300 eV and Γ. They were interpolated to 4×4×4 wavevectors, with the long-ranged forces of the Born charges. A mode's diffusivity sums its couplings to the others by the heat flux, and we gave that sum's delta function a Gaussian's standard deviation of 0.46 meV, which is four spacings of the lower half of the modes. The modes have Bose–Einstein statistics, and the structure is frozen at every temperature. Anharmonicity, the long free paths of sound waves, any electrons' heat and a film's interfaces are left out.", "known_error": "It usually reads low, and it failed its check on changes. For about 35 chalcogenide glasses and films at room temperature, it gave a median of about 0.75 of the measured value, and 0.6 to 1.15 for eight in ten. Most bulk selenides read about 0.7, as did Ge₂Sb₂Te₅, the best-measured film, while one laboratory's films and two Te-rich glasses mostly read high. It followed the changes among bulk Ge–Ga–Se glasses, but among like tellurides it did worse than assuming none. Other temperatures are unchecked, and many such glasses soften or crystallise below 600 K.", "cautions": ["Some of these results are doubtful; see the notes after them."], "at_300_k_w_per_m_k": 0.19, "along_x_y_and_z_at_300_k_w_per_m_k": [0.2, 0.177, 0.192], "by_temperature_w_per_m_k": {"100 K": 0.167, "150 K": 0.18, "200 K": 0.185, "250 K": 0.188, "300 K": 0.19, "400 K": 0.191, "500 K": 0.192, "600 K": 0.193}, "notes_on_the_results": {"cautions": ["In this cell, some interpolated modes away from Γ are imaginary, and are left out."]}}, "dielectric_response": {"method": "Perturbation theory in r²SCAN+rVV10 by our DFT code, on one shifted k-point, with the ions' part from the harmonic modes at Γ. One soft mode can dominate that part in a cell.", "known_error": "These weren't checked against measurements, and defect levels in a quenched cell's gap can inflate them. In 99 chalcogenide cells the electronic constant was a median 6% above that of a method in VASP, and the static one 9%. In this cell, the program warned that the k-points may be too few for this response.", "electronic_dielectric_constant": 12.1, "static_dielectric_constant": 33.1, "mean_born_charges_e": {"Ge": 2.13, "S": -2.21, "Te": -1.46}}, "run_times": ["r²SCAN+rVV10 relaxation, perturbation theory with a field and Allen–Feldman sums in our DFT code (100 atoms): 782 s on 16 vCPUs (AMD EPYC)."]}